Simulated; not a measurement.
{"formula": "Sc4Co2RuGa", "space_group": "R-3m", "property": "Bader charges", "method": {"name": "r²SCAN, with Bader's analysis of the density", "program": "our DFT code", "known_error": "In our tests on over 100 crystals, our DFT code's and VASP's mean charges of an element differed by 0.01 e in the median, and by about 0.3 e at most, in perchlorates, where our DFT code's match a calculation with all the electrons."}, "notes": ["A Bader charge is not an oxidation state: in a salt it's usually smaller, and in an alloy it also counts how the atoms share the space.", "Our own script averages the atoms' charges, and gives any maximum of the density on a bond between two like atoms of a non-metal or metalloid to those atoms.", "Electrons between the atoms, as in an electride, count as an atom's unless the density has a maximum there.", "The remaining notes are on the crystal's structure and ground state.", "r²SCAN puts the magnetic metals Cr, Fe and Co too low in energy beside many of their compounds, so one that has been made can seem unstable, most of all where that element is among its competing phases.", "r²SCAN can give a metal moments that are too large, or that the real one lacks, and can choose the wrong order."], "caution": "The crystal's structure or ground state is in some doubt; see the notes after the results.", "structure": {"cell": {"a": 4.555, "c": 22.362}, "sites": [["Sc", "6c", 0, 0, 0.1201], ["Sc", "6c", 0, 0, 0.3712], ["Co", "6c", 0, 0, 0.2487], ["Ru", "3a", 0, 0, 0], ["Ga", "3b", 0, 0, 0.5]], "relaxed_in": "r²SCAN", "starting_structure": "a calculated one from the Alexandria database"}, "values": {"mean_charges_e": {"Sc": 1.46, "Co": -1.16, "Ru": -2.05, "Ga": -1.46}, "mean_basin_volumes_Å3": {"Sc": 10.9, "Co": 20.2, "Ru": 25.7, "Ga": 24.2}}, "ground_state": {"method": "r²SCAN", "program": "our DFT code", "energy_above_hull_meV_per_atom": 14, "magnetic_order": "antiferromagnetic"}, "notes_on_the_results": {"notes": ["The remaining notes are on the crystal's structure and ground state.", "In its magnetic order, a distortion shifts atoms by up to 0.02 Å, which is averaged out in the structure that is given."]}, "run_times": {"this_property": ["Our DFT code, r²SCAN single point with Bader charges (16 atoms, 384 k-points, spin-polarised): 2.3 min on 16 vCPUs (Intel Xeon)."]}}